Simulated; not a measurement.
{"formula": "Ca2GaSi3", "space_group": "Imm2", "property": "orbital make-up of the electronic states", "method": {"name": "r²SCAN, with Löwdin's projections of the states", "program": "our DFT code", "known_error": "In our tests on 61 crystals, our DFT code and VASP agreed within 0.05 eV on a centre and 1 point on a share nine times in ten, but another choice of orbitals often changes a share by 10 to 60% of itself, and typically moves a centre by 0.1 eV, or by 0.3 for an early metal's d and 0.7 for a metal's p."}, "notes": ["Our DFT code projects the states on free atoms' orbitals, made orthogonal by Löwdin's method, and our own script averages over energy, so counts and shares are approximate.", "A shell's centre is the mean energy of the middle 80% of its filled states, over all its element's atoms, and its marks are the means around their 10% and 90% points. Its count includes its share of the bonds, so a formally empty shell has one too.", "Energies are from the Fermi level, and states are counted down to −17 eV. A shell may have gaps between its marks, so its centre is a mean and needn't be a level. Weight in a distant band can pull a mark far out, and the centre too.", "Densities of states are of both spins, and are converged to about 5%, except beside narrow peaks and in dips. Those at the Fermi level are averaged over about 0.1 eV, so beside a steep edge they take in its tail.", "The rest of the states lies in shells that aren't named, such as most elements' outer s, or in no orbital, as between the atoms. Most metals' empty p shells aren't projected on, so their neighbours' counts and shares take in part of that weight.", "The empty d shell of Ca is projected on for the shares, and not for the counts.", "The d shell of Ca is wide enough to take in part of the neighbours' states, so its weight at the Fermi level can be too high."], "values": {"filled_shells": {"Ga 4s": {"electrons_per_atom": 1.1, "centre_eV": -7.66, "lower_mark_eV": -10.4, "upper_mark_eV": -3.4}, "Ga 4p": {"electrons_per_atom": 2.7, "centre_eV": -3.3, "lower_mark_eV": -8.5, "upper_mark_eV": -0.6}, "Si 3p": {"electrons_per_atom": 3.3, "centre_eV": -3.45, "lower_mark_eV": -7.8, "upper_mark_eV": -0.9}}, "states_at_the_fermi_level_per_eV_per_atom": 0.3, "mean_states_per_eV_per_atom_in_ranges_from_the_fermi_level": {"−1.5 to 0 eV": 0.39, "−0.3 to 0 eV": 0.34, "0 to 0.3 eV": 0.25, "0 to 1.5 eV": 0.32}, "shares_at_the_fermi_level_percent": {"Si 3p": 35, "Ca 3d": 32, "Ga 4p": 15, "Ga 4s": 2, "the rest": 15}, "states_at_the_fermi_level_per_eV_per_atom_of_its_element": {"Ca 3d": 0.29, "Ga 4s": 0.035, "Ga 4p": 0.27, "Si 3p": 0.21}}, "structure": {"cell": {"a": 4.181, "b": 4.246, "c": 13.983}, "sites": [["Ca", "2a", 0, 0, 0], ["Ca", "2b", 0, 0.5, 0.245], ["Ga", "2a", 0, 0, 0.4144], ["Si", "2a", 0, 0, 0.5838], ["Si", "2b", 0, 0.5, 0.663], ["Si", "2b", 0, 0.5, 0.8277]], "relaxed_in": "r²SCAN", "starting_structure": "a calculated one from the Alexandria database"}, "ground_state": {"method": "r²SCAN", "program": "our DFT code", "energy_above_hull_meV_per_atom": 18, "magnetic_order": "none"}, "notes_on_the_results": {"notes": ["Within 1.5 eV of the Fermi level the density of states, per eV and atom and averaged over about 0.1 eV, is highest (0.56) at +1.40 eV. Within 1.5 eV of the Fermi level it is lowest (0.22) at +0.50 eV."]}, "run_times": {"this_property": ["Our DFT code, r²SCAN single point with density of states, 2 runs (6 atoms, 9×9×9 k-mesh, 16×16×16 k-mesh for the density of states): 27 to 31 s each on 16 vCPUs (AMD EPYC).", "Of these, the runs added for the analysis of the shells (methods run: r²SCAN) used 8.3 vCPU-minutes.", "Of these, the runs added for the analysis of the Fermi level (methods run: r²SCAN) used 7.2 vCPU-minutes.", "A calculation may also rest on runs that weren't added for it."]}}